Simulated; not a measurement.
{"material": "amorphous SiO₂/largely crystalline HfO₂ with an oxide layer of 75% Be and 25% Mg", "family": "dipole layers between amorphous silica and largely crystalline hafnia", "design": {"dopant": "Be", "codopant": "Mg", "share": 25}, "added_cations_1e14_per_cm2": {"Be": 5.44, "Mg": 1.81}, "method": "Learned potentials made this structure. NEP89 quenched the two films, and PET-MAD relaxed them, and then, with every mass set to 25 u, melted the middle of the stack at 5000 K, held it at 3200 K for 4.5 ps, cooled it to 1400 K in 9 ps and then to 100 K, and relaxed it. r²SCAN at 500 eV (PAW, Γ point, dipole correction) then relaxed it for up to 12 steps, towards 0.12 eV/Å. Atoms tagged 0 stayed where the potentials put them, and those tagged 2 moved as one body. The undoped stacks' and crystalline oxides' values were calculated beforehand in the DFT code, with the same PAW files. A threshold shift is the vacuum step of a blank, which is the same stack with a layer of HfO₂, less this stack's.", "check_against_measurements": "This method missed its check: for six elements, differences between mean shifts were 0.32 V off, where 0.25 was allowed and predicting no change gives 0.44. That supports a large change's direction, and not its size. The other quantities are unchecked. No measured shift was compared for Be.", "limits": "There is no silicon channel, gate metal or fixed charge, and the layer was put at the interface by hand. The potentials have no explicit long-range electrostatics. PET-MAD's energies favour large dipoles more than r²SCAN's do, so it probably exaggerates differences between layers. The slab's free faces can set its gap. The melt's height is fixed by an assumed volume for each oxide, which the added thickness mostly repeats.", "note": "This is one small glass. Its step scatters from glass to glass by 0.6 to 1.2 V, depending on the layer, so only the mean of many is a prediction. A state's shares are as the DFT code divides it among the atoms, and another division would give other shares.", "zero_of_the_shifts": "The blank only adds HfO₂ to HfO₂, which should shift nothing, yet its vacuum step lies 0.26 ± 0.05 V from that of the stack with no layer, for an unknown cause. So the zero of these shifts is unsure by about that much, and those from the blank were mostly more negative than the measured ones.", "threshold_shift_of_all_cells_V": {"mean": 0.016, "standard_error": 0.08, "cells": 127, "mean_from_the_stack_with_no_layer": 0.277}, "r2SCAN": {"vacuum_step_hafnia_less_silica_eV": -2.987, "slab_gap_eV": 3.02, "highest_filled_state_shares": {"Si": 0.03, "O": 0.95, "Hf": 0.0, "Mg": 0.0, "Be": 0.02}, "lowest_empty_state_shares": {"Si": 0.0, "O": 0.4, "Hf": 0.6, "Mg": 0.0, "Be": 0.0}, "threshold_shift_V": 1.371, "largest_force_left_eV_per_angstrom": 0.119, "dopants": {"Be": {"effective_coordination_number": 3.32, "oxygen_bond_angstrom": 1.59, "share_of_its_oxygens_on_Si": 0.67, "share_of_its_oxygens_on_Hf": 0.5}, "Mg": {"effective_coordination_number": 4.46, "oxygen_bond_angstrom": 2.058, "share_of_its_oxygens_on_Si": 0.7, "share_of_its_oxygens_on_Hf": 0.3}}, "Si_O_Si_bridges": 38, "oxygens_on_one_Si": 20, "O_O_bonds": 0}, "structure_from_the_learned_potentials": {"cell_angstrom": [10.5, 10.5, 28.0], "elements": "Si O Si O O O O O O Si O O O O Si Si O Si O Si O O O O Si O Si Si O O Si O O Si Si Si O O O Si O Si O O O Si Si Si Si O O O O O O O O O O O Si Si O O Si O O Si O O O O Hf O O O O O O O O O O O Hf Hf Hf O Hf O O O O O Hf Hf O O Hf O Hf O O O Hf O O O O Hf Hf O O Hf O O O O Hf Hf O O Hf Hf O O Hf O O Hf O O O Hf Hf O O O Hf O Hf O Hf O Mg O Be Be O Be O Be O Mg Be O O Be O O", "tags": "1110101011001010111000011000011000001001101011011110011011100010000111001111212221121112122211122121222212112221222121112112111221111221122122221111111111111111", "positions_angstrom": [[6.35, 9.645, 11.033], [10.446, 1.044, 10.527], [2.85, 4.834, 15.349], [9.895, 1.526, 6.307], [9.445, 8.982, 16.888], [2.95, 8.216, 5.584], [3.152, 8.691, 12.945], [3.954, 6.67, 9.009], [0.229, 0.604, 15.502], [0.225, 0.578, 12.082], [7.539, 0.433, 5.538], [5.524, 9.154, 5.509], [1.444, 7.034, 11.887], [8.316, 4.594, 7.95], [7.148, 7.615, 13.39], [4.426, 3.384, 8.832], [5.674, 0.556, 11.488], [7.222, 4.67, 9.138], [2.082, 2.466, 10.435], [0.412, 2.685, 6.849], [1.203, 8.597, 7.496], [1.874, 0.763, 8.474], [1.94, 2.366, 6.433], [7.455, 6.185, 9.698], [9.276, 5.623, 12.558], [10.326, 4.081, 6.284], [7.068, 9.426, 5.98], [8.041, 10.284, 8.579], [0.317, 2.795, 8.478], [5.367, 8.716, 10.171], [2.321, 2.703, 12.007], [9.375, 7.399, 7.53], [2.1, 6.208, 7.079], [9.219, 7.242, 5.912], [4.06, 9.236, 6.239], [2.875, 1.327, 7.284], [1.032, 9.699, 11.925], [3.12, 4.274, 8.504], [8.546, 5.795, 5.587], [9.398, 1.087, 14.679], [5.766, 0.757, 16.937], [1.636, 7.568, 6.306], [8.14, 0.476, 15.497], [5.764, 4.244, 8.479], [7.543, 3.556, 10.259], [5.087, 2.047, 11.675], [8.265, 1.59, 6.415], [4.098, 8.261, 9.279], [2.13, 8.526, 11.699], [4.72, 2.853, 10.343], [6.834, 8.783, 12.329], [0.289, 7.352, 5.379], [3.415, 0.221, 6.24], [9.692, 5.84, 11.024], [2.814, 8.704, 10.225], [9.588, 9.929, 8.243], [1.103, 1.844, 12.75], [7.638, 10.046, 10.119], [9.35, 2.659, 14.557], [7.849, 1.303, 7.994], [10.303, 8.498, 8.293], [2.657, 5.803, 8.553], [1.452, 5.91, 9.556], [7.112, 9.356, 7.612], [8.732, 4.411, 6.406], [4.313, 8.902, 7.79], [8.168, 8.371, 5.378], [1.003, 1.733, 9.477], [2.556, 5.975, 14.192], [10.122, 7.82, 9.784], [4.19, 2.051, 7.93], [7.878, 3.098, 5.913], [0.886, 9.641, 16.628], [0.079, 5.239, 13.415], [0.811, 6.048, 18.964], [7.812, 5.924, 18.919], [0.77, 4.279, 22.621], [4.486, 4.425, 15.221], [4.271, 4.279, 22.621], [0.771, 9.528, 22.622], [9.523, 1.87, 20.612], [6.484, 3.743, 17.921], [2.969, 5.738, 16.754], [7.771, 9.527, 22.621], [2.563, 1.726, 18.443], [2.794, 7.896, 14.687], [6.267, 4.525, 14.026], [4.272, 9.528, 22.621], [2.469, 7.126, 18.44], [6.022, 9.845, 20.802], [6.02, 1.872, 20.612], [9.522, 9.844, 20.801], [2.619, 0.433, 16.952], [2.616, 8.427, 16.74], [8.33, 4.621, 17.324], [2.521, 8.377, 22.192], [4.268, 7.087, 22.559], [8.708, 7.044, 13.206], [9.522, 3.128, 22.194], [5.96, 6.459, 16.821], [4.272, 5.712, 21.091], [7.774, 4.278, 22.622], [7.774, 7.086, 22.562], [4.273, 1.838, 22.568], [4.317, 9.683, 17.107], [2.521, 4.597, 20.803], [9.495, 0.421, 13.12], [1.869, 3.632, 15.459], [9.522, 4.592, 20.799], [6.022, 3.127, 22.195], [9.522, 8.377, 22.193], [6.263, 8.864, 17.083], [0.772, 7.086, 22.565], [4.273, 0.466, 21.096], [2.516, 7.123, 20.608], [9.386, 3.211, 18.079], [0.772, 1.837, 22.567], [0.827, 8.35, 15.032], [6.231, 7.456, 18.603], [9.641, 7.44, 18.485], [2.523, 1.875, 20.613], [7.386, 4.455, 15.53], [5.874, 1.934, 18.493], [2.522, 3.129, 22.196], [0.648, 1.199, 18.866], [4.624, 8.495, 15.363], [7.76, 10.152, 17.234], [6.023, 4.595, 20.803], [6.022, 7.121, 20.61], [4.847, 4.836, 17.333], [3.965, 3.093, 18.045], [7.918, 8.546, 18.848], [0.892, 8.546, 18.493], [7.773, 0.462, 21.094], [0.771, 5.714, 21.092], [4.206, 0.648, 18.997], [6.082, 6.382, 13.389], [7.772, 1.836, 22.564], [0.773, 0.465, 21.095], [9.391, 6.304, 16.797], [7.774, 5.712, 21.092], [9.525, 7.12, 20.61], [6.022, 8.378, 22.191], [2.523, 9.849, 20.804], [9.383, 7.615, 15.237], [8.03, 4.574, 12.722], [0.57, 6.622, 10.524], [7.411, 3.58, 11.697], [4.331, 5.871, 18.972], [6.036, 7.853, 15.825], [4.305, 8.389, 18.633], [9.867, 2.137, 19.026], [7.656, 0.881, 18.846], [0.513, 3.408, 14.129], [8.87, 6.672, 9.949], [7.329, 8.053, 14.937], [3.704, 2.004, 12.518], [1.582, 5.623, 12.813], [6.155, 2.989, 12.545], [2.182, 4.201, 12.481]]}, "structure_after_r2SCAN": {"cell_angstrom": [10.5, 10.5, 28.0], "elements": "Si O Si O O O O O O Si O O O O Si Si O Si O Si O O O O Si O Si Si O O Si O O Si Si Si O O O Si O Si O O O Si Si Si Si O O O O O O O O O O O Si Si O O Si O O Si O O O O Hf O O O O O O O O O O O Hf Hf Hf O Hf O O O O O Hf Hf O O Hf O Hf O O O Hf O O O O Hf Hf O O Hf O O O O Hf Hf O O Hf Hf O O Hf O O Hf O O O Hf Hf O O O Hf O Hf O Hf O Mg O Be Be O Be O Be O Mg Be O O Be O O", "tags": "1110101011001010111000011000011000001001101011011110011011100010000111001111212221121112122211122121222212112221222121112112111221111221122122221111111111111111", "positions_angstrom": [[6.305, 9.737, 11.001], [10.454, 1.07, 10.511], [2.87, 5.076, 15.319], [9.895, 1.526, 6.307], [9.48, 9.373, 16.784], [2.95, 8.216, 5.584], [3.168, 8.752, 12.876], [3.954, 6.67, 9.009], [0.212, 0.965, 15.4], [0.238, 0.578, 12.043], [7.539, 0.433, 5.538], [5.524, 9.154, 5.509], [1.456, 7.064, 11.843], [8.316, 4.594, 7.95], [7.149, 7.77, 13.35], [4.426, 3.384, 8.832], [5.637, 0.642, 11.486], [7.222, 4.678, 9.134], [2.098, 2.483, 10.44], [0.412, 2.685, 6.849], [1.203, 8.597, 7.496], [1.874, 0.763, 8.474], [1.94, 2.366, 6.433], [7.458, 6.199, 9.687], [9.275, 5.764, 12.565], [10.326, 4.081, 6.284], [7.068, 9.426, 5.98], [8.041, 10.284, 8.579], [0.317, 2.795, 8.478], [5.332, 8.775, 10.17], [2.297, 2.721, 12.015], [9.375, 7.399, 7.53], [2.1, 6.208, 7.079], [9.219, 7.242, 5.912], [4.06, 9.236, 6.239], [2.875, 1.327, 7.284], [1.001, 9.68, 11.88], [3.12, 4.274, 8.504], [8.546, 5.795, 5.587], [9.38, 1.312, 14.492], [5.803, 1.164, 16.85], [1.636, 7.568, 6.306], [8.121, 0.801, 15.374], [5.764, 4.244, 8.479], [7.557, 3.586, 10.274], [5.101, 2.147, 11.696], [8.265, 1.59, 6.415], [4.094, 8.266, 9.261], [2.128, 8.549, 11.643], [4.707, 2.917, 10.36], [6.781, 8.911, 12.307], [0.289, 7.352, 5.379], [3.415, 0.221, 6.24], [9.71, 5.861, 11.03], [2.79, 8.723, 10.171], [9.588, 9.929, 8.243], [1.164, 1.77, 12.75], [7.613, 10.1, 10.116], [9.332, 2.854, 14.177], [7.849, 1.303, 7.994], [10.303, 8.498, 8.293], [2.657, 5.803, 8.553], [1.455, 5.905, 9.557], [7.112, 9.356, 7.612], [8.732, 4.411, 6.406], [4.313, 8.902, 7.79], [8.168, 8.371, 5.378], [1.019, 1.75, 9.47], [2.568, 6.136, 14.099], [10.124, 7.824, 9.781], [4.19, 2.051, 7.93], [7.878, 3.098, 5.913], [0.926, 10.004, 16.484], [0.052, 5.455, 13.488], [0.857, 6.504, 18.874], [7.853, 6.387, 18.846], [0.81, 4.778, 22.53], [4.506, 4.672, 15.224], [4.312, 4.779, 22.53], [0.811, 10.028, 22.53], [9.563, 2.369, 20.521], [6.509, 4.183, 17.905], [2.998, 6.14, 16.621], [7.812, 10.027, 22.53], [2.594, 2.146, 18.31], [2.836, 8.063, 14.654], [6.319, 4.669, 13.987], [4.313, 10.027, 22.53], [2.51, 7.569, 18.346], [6.062, 10.344, 20.71], [6.06, 2.371, 20.521], [9.563, 10.344, 20.71], [2.648, 0.808, 16.858], [2.664, 8.8, 16.644], [8.343, 5.052, 17.265], [2.561, 8.877, 22.101], [4.308, 7.587, 22.468], [8.702, 7.216, 13.128], [9.563, 3.628, 22.103], [6.032, 6.833, 16.758], [4.312, 6.212, 21.0], [7.814, 4.778, 22.531], [7.814, 7.586, 22.471], [4.313, 2.337, 22.477], [4.365, 10.069, 16.936], [2.561, 5.096, 20.712], [9.496, 0.428, 13.072], [1.871, 3.89, 15.522], [9.563, 5.092, 20.708], [6.062, 3.627, 22.104], [9.563, 8.876, 22.102], [6.312, 9.262, 16.946], [0.812, 7.586, 22.474], [4.313, 0.965, 21.005], [2.556, 7.623, 20.517], [9.418, 3.651, 17.992], [0.813, 2.337, 22.476], [0.882, 8.633, 14.952], [6.266, 7.903, 18.504], [9.674, 7.885, 18.38], [2.564, 2.375, 20.522], [7.436, 4.712, 15.499], [5.9, 2.349, 18.403], [2.562, 3.629, 22.105], [0.686, 1.654, 18.796], [4.657, 8.782, 15.271], [7.793, 10.563, 17.146], [6.063, 5.095, 20.712], [6.063, 7.62, 20.518], [4.887, 5.241, 17.269], [4.001, 3.516, 17.965], [7.948, 9.003, 18.754], [0.93, 8.988, 18.384], [7.813, 0.962, 21.003], [0.811, 6.214, 21.001], [4.236, 1.107, 18.913], [6.084, 6.538, 13.429], [7.812, 2.336, 22.472], [0.813, 0.964, 21.004], [9.423, 6.708, 16.726], [7.814, 6.211, 21.001], [9.565, 7.62, 20.519], [6.062, 8.877, 22.1], [2.563, 10.348, 20.713], [9.423, 7.948, 15.114], [7.995, 4.754, 12.695], [0.573, 6.64, 10.494], [7.443, 3.673, 11.711], [4.347, 6.33, 18.875], [6.088, 8.192, 15.743], [4.356, 8.85, 18.516], [9.906, 2.583, 18.941], [7.694, 1.328, 18.754], [0.578, 3.576, 14.08], [8.879, 6.665, 9.927], [7.377, 8.304, 14.859], [3.728, 2.159, 12.566], [1.541, 5.731, 12.808], [6.182, 3.08, 12.555], [1.994, 4.197, 12.537]]}, "run_times": ["melt and quench of 2 cells with the learned potential PET-MAD, 64 runs (160 atoms): 1,995 to 9,053 s each on 4 vCPUs (AMD EPYC, Intel Xeon).", "r²SCAN relaxation, 128 runs (160 atoms): 138 to 1,126 s each on 16 vCPUs (AMD EPYC, Intel Xeon).", "HSE06 single point, 4 runs (160 atoms): 583 to 738 s each on 16 vCPUs (Intel Xeon)."]}